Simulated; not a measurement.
{"material": "amorphous SiO₂/largely crystalline HfO₂ with an oxide layer of 50% Ag and 50% Ba", "family": "dipole layers between amorphous silica and largely crystalline hafnia", "design": {"dopant": "Ag", "codopant": "Ba", "share": 50}, "added_cations_1e14_per_cm2": {"Ag": 3.63, "Ba": 3.63}, "method": "Learned potentials made this structure. NEP89 quenched the two films, and PET-MAD relaxed them, and then, with every mass set to 25 u, melted the middle of the stack at 5000 K, held it at 3200 K for 4.5 ps, cooled it to 1400 K in 9 ps and then to 100 K, and relaxed it. r²SCAN at 500 eV (PAW, Γ point, dipole correction) then relaxed it for up to 12 steps, towards 0.12 eV/Å. Atoms tagged 0 stayed where the potentials put them, and those tagged 2 moved as one body. The undoped stacks' and crystalline oxides' values were calculated beforehand in the DFT code, with the same PAW files. A threshold shift is the vacuum step of a blank, which is the same stack with a layer of HfO₂, less this stack's.", "check_against_measurements": "This method missed its check: for six elements, differences between mean shifts were 0.32 V off, where 0.25 was allowed and predicting no change gives 0.44. That supports a large change's direction, and not its size. The other quantities are unchecked. No measured shift was compared for Ag. No measured shift was compared for Ba.", "limits": "There is no silicon channel, gate metal or fixed charge, and the layer was put at the interface by hand. The potentials have no explicit long-range electrostatics. PET-MAD's energies favour large dipoles more than r²SCAN's do, so it probably exaggerates differences between layers. The slab's free faces can set its gap. The melt's height is fixed by an assumed volume for each oxide, which the added thickness mostly repeats.", "note": "This is one small glass. Its step scatters from glass to glass by 0.6 to 1.2 V, depending on the layer, so only the mean of many is a prediction. A state's shares are as the DFT code divides it among the atoms, and another division would give other shares.", "zero_of_the_shifts": "The blank only adds HfO₂ to HfO₂, which should shift nothing, yet its vacuum step lies 0.26 ± 0.05 V from that of the stack with no layer, for an unknown cause. So the zero of these shifts is unsure by about that much, and those from the blank were mostly more negative than the measured ones.", "threshold_shift_of_all_cells_V": {"mean": -1.157, "standard_error": 0.089, "cells": 121, "mean_from_the_stack_with_no_layer": -0.899}, "r2SCAN": {"vacuum_step_hafnia_less_silica_eV": -0.42, "slab_gap_eV": 3.288, "highest_filled_state_shares": {"O": 0.41, "Si": 0.01, "Hf": 0.01, "Ba": 0.01, "Ag": 0.56}, "lowest_empty_state_shares": {"O": 0.48, "Si": 0.04, "Hf": 0.05, "Ba": 0.09, "Ag": 0.34}, "threshold_shift_V": -1.41, "largest_force_left_eV_per_angstrom": 0.079, "dopants": {"Ag": {"effective_coordination_number": 2.67, "oxygen_bond_angstrom": 2.184, "share_of_its_oxygens_on_Si": 0.5, "share_of_its_oxygens_on_Hf": 0.5}, "Ba": {"effective_coordination_number": 5.17, "oxygen_bond_angstrom": 2.726, "share_of_its_oxygens_on_Si": 0.59, "share_of_its_oxygens_on_Hf": 0.65}}, "Si_O_Si_bridges": 41, "oxygens_on_one_Si": 14, "O_O_bonds": 0}, "structure_from_the_learned_potentials": {"cell_angstrom": [10.5, 10.5, 29.0], "elements": "O O Si O O Si O O O O Si Si O Si O O Si Si Si O Si O O O Si Si O O O O Si Si O O O O Si O O O O O Si O Si Si O Si O O O O Si O O O O O O O O Si O Si Si Si O O Si O O O O O Hf O O O O O O Hf Hf Hf Hf O Hf Hf O O O O O O O Hf O Hf O O O O O O Hf O Hf Hf O O Hf O Hf O O O O O Hf Hf Hf O O Hf O O O Hf O O O Hf Hf O O Hf O O O O Hf Hf O O Ba Ag O O Ag Ba O Ba Ag O Ag Ba O O", "tags": "10011100110111100111001010010100011010000001010000110001011001111111010121122121211112211111222221211221122211222122111111112222111221221211222211111111111111", "positions_angstrom": [[9.449, 8.184, 17.54], [4.109, 6.675, 7.331], [1.584, 4.051, 7.855], [10.372, 9.222, 12.605], [6.41, 3.672, 10.588], [2.148, 7.548, 16.261], [2.352, 7.379, 5.578], [8.678, 5.124, 7.472], [3.129, 1.988, 9.963], [8.86, 3.483, 9.56], [1.629, 8.667, 6.299], [9.649, 7.946, 15.903], [0.645, 0.594, 14.325], [1.666, 8.996, 9.468], [8.681, 0.629, 13.414], [1.655, 8.47, 7.925], [7.398, 9.168, 8.388], [6.743, 0.261, 10.733], [9.943, 10.166, 13.866], [2.327, 3.444, 12.071], [3.836, 0.393, 6.156], [2.869, 3.189, 7.387], [5.665, 6.058, 11.469], [0.127, 3.354, 7.69], [1.431, 4.522, 16.273], [7.943, 5.652, 6.108], [7.91, 9.407, 5.288], [0.231, 9.687, 9.938], [6.96, 10.434, 7.467], [1.532, 7.874, 10.686], [5.672, 6.67, 7.751], [6.789, 10.482, 5.847], [5.194, 10.15, 5.606], [2.98, 9.882, 9.746], [6.477, 10.2, 12.25], [5.534, 3.272, 6.513], [0.038, 8.54, 11.15], [0.074, 8.82, 5.811], [6.182, 8.06, 8.447], [6.534, 6.389, 6.42], [7.602, 4.289, 5.235], [2.514, 9.981, 5.904], [3.943, 3.288, 6.157], [5.335, 0.559, 10.021], [9.007, 8.393, 6.013], [7.043, 0.526, 13.534], [3.984, 0.674, 7.762], [2.973, 6.073, 6.325], [8.116, 2.613, 7.138], [3.692, 1.853, 5.403], [0.704, 7.737, 15.514], [1.639, 4.144, 9.508], [9.042, 3.619, 7.986], [3.614, 4.779, 5.503], [7.008, 1.477, 5.202], [4.003, 4.465, 10.272], [8.846, 6.849, 5.461], [3.334, 8.316, 15.514], [6.695, 10.317, 14.989], [8.65, 8.45, 7.612], [5.913, 5.393, 8.719], [3.856, 0.686, 9.369], [8.667, 3.793, 12.072], [7.904, 3.14, 10.835], [2.772, 3.471, 10.552], [5.515, 4.993, 10.277], [9.493, 7.358, 10.961], [7.715, 1.53, 10.886], [7.038, 2.917, 5.972], [7.595, 9.647, 9.906], [1.665, 5.462, 7.076], [6.391, 1.974, 13.832], [0.442, 5.974, 23.791], [6.944, 9.233, 19.29], [8.097, 4.446, 19.704], [8.083, 7.715, 21.783], [5.362, 0.72, 21.978], [10.41, 4.777, 15.733], [8.127, 2.463, 23.737], [3.945, 9.522, 20.168], [0.437, 2.474, 23.796], [4.936, 2.5, 18.302], [8.045, 7.537, 19.556], [2.852, 7.735, 19.577], [5.401, 5.73, 18.724], [0.435, 9.477, 23.798], [6.835, 4.215, 23.364], [0.182, 9.548, 18.486], [9.31, 9.369, 20.066], [3.993, 2.383, 20.126], [9.009, 2.469, 20.093], [7.434, 6.152, 17.9], [8.083, 4.212, 21.779], [8.127, 9.46, 23.743], [5.362, 4.22, 21.974], [1.585, 7.725, 23.369], [0.112, 0.722, 21.98], [7.894, 0.458, 19.585], [2.832, 7.731, 21.782], [6.685, 1.293, 18.087], [3.812, 0.823, 18.061], [8.082, 0.712, 21.784], [5.362, 7.723, 21.976], [1.48, 9.42, 19.951], [6.838, 1.667, 15.98], [0.11, 7.724, 21.982], [4.247, 2.47, 22.263], [6.833, 7.715, 23.367], [6.539, 5.185, 15.354], [4.441, 7.359, 18.099], [1.583, 0.725, 23.372], [8.132, 5.959, 23.737], [9.498, 2.469, 22.266], [8.631, 6.816, 15.432], [5.686, 2.468, 23.791], [2.878, 9.476, 23.742], [9.166, 4.0, 18.062], [4.011, 5.934, 20.199], [8.377, 4.955, 16.332], [2.646, 0.682, 19.711], [2.452, 4.386, 19.632], [1.229, 0.754, 18.027], [8.238, 2.967, 15.791], [10.451, 2.428, 18.534], [2.833, 4.223, 21.778], [2.883, 5.975, 23.733], [2.88, 2.478, 23.74], [9.5, 5.969, 22.265], [1.352, 2.536, 19.948], [1.842, 8.312, 17.722], [6.374, 3.816, 18.919], [9.496, 9.472, 22.269], [6.832, 0.715, 23.369], [9.301, 0.655, 18.191], [5.689, 5.968, 23.788], [4.25, 5.972, 22.26], [9.316, 6.033, 20.132], [0.112, 4.22, 21.98], [1.614, 6.129, 19.539], [1.333, 3.837, 17.784], [1.588, 4.222, 23.367], [4.246, 9.472, 22.267], [5.685, 9.468, 23.795], [2.833, 0.729, 21.785], [0.145, 3.037, 13.56], [7.492, 4.91, 13.454], [9.291, 9.314, 15.099], [2.185, 3.483, 15.288], [5.097, 9.503, 18.088], [2.745, 0.525, 15.725], [5.071, 2.452, 16.237], [4.403, 3.911, 14.008], [0.054, 5.535, 10.363], [2.319, 5.919, 16.362], [7.53, 6.904, 11.332], [5.955, 7.724, 15.458], [3.947, 4.306, 18.204], [6.697, 6.143, 20.212]]}, "structure_after_r2SCAN": {"cell_angstrom": [10.5, 10.5, 29.0], "elements": "O O Si O O Si O O O O Si Si O Si O O Si Si Si O Si O O O Si Si O O O O Si Si O O O O Si O O O O O Si O Si Si O Si O O O O Si O O O O O O O O Si O Si Si Si O O Si O O O O O Hf O O O O O O Hf Hf Hf Hf O Hf Hf O O O O O O O Hf O Hf O O O O O O Hf O Hf Hf O O Hf O Hf O O O O O Hf Hf Hf O O Hf O O O Hf O O O Hf Hf O O Hf O O O O Hf Hf O O Ba Ag O O Ag Ba O Ba Ag O Ag Ba O O", "tags": "10011100110111100111001010010100011010000001010000110001011001111111010121122121211112211111222221211221122211222122111111112222111221221211222211111111111111", "positions_angstrom": [[9.78, 8.11, 17.448], [4.109, 6.675, 7.331], [1.584, 4.051, 7.855], [10.605, 9.083, 12.633], [6.455, 3.746, 10.695], [2.44, 7.526, 16.111], [2.352, 7.379, 5.578], [8.678, 5.124, 7.472], [3.207, 1.999, 9.952], [8.84, 3.503, 9.546], [1.629, 8.667, 6.299], [9.939, 7.918, 15.808], [0.871, 0.569, 14.241], [1.683, 8.964, 9.467], [8.906, 0.52, 13.27], [1.655, 8.47, 7.925], [7.398, 9.168, 8.388], [6.777, 0.241, 10.718], [10.177, 10.115, 13.815], [2.385, 3.445, 12.05], [3.836, 0.393, 6.156], [2.869, 3.189, 7.387], [5.675, 6.166, 11.414], [0.127, 3.354, 7.69], [1.718, 4.502, 16.162], [7.943, 5.652, 6.108], [7.91, 9.407, 5.288], [0.236, 9.59, 9.97], [6.96, 10.434, 7.467], [1.61, 7.793, 10.633], [5.672, 6.67, 7.751], [6.789, 10.482, 5.847], [5.194, 10.15, 5.606], [2.954, 9.901, 9.75], [6.577, 10.179, 12.237], [5.534, 3.272, 6.513], [0.137, 8.422, 11.168], [0.074, 8.82, 5.811], [6.182, 8.06, 8.447], [6.534, 6.389, 6.42], [7.602, 4.289, 5.235], [2.514, 9.981, 5.904], [3.943, 3.288, 6.157], [5.349, 0.485, 10.024], [9.007, 8.393, 6.013], [7.275, 0.49, 13.466], [3.984, 0.674, 7.762], [2.973, 6.073, 6.325], [8.116, 2.613, 7.138], [3.692, 1.853, 5.403], [0.987, 7.731, 15.382], [1.678, 4.124, 9.501], [9.042, 3.619, 7.986], [3.614, 4.779, 5.503], [7.008, 1.477, 5.202], [4.046, 4.482, 10.269], [8.846, 6.849, 5.461], [3.618, 8.289, 15.352], [6.952, 10.311, 14.933], [8.65, 8.45, 7.612], [5.913, 5.393, 8.719], [3.878, 0.668, 9.37], [8.806, 3.75, 12.036], [7.938, 3.142, 10.847], [2.828, 3.476, 10.537], [5.545, 5.036, 10.289], [9.572, 7.247, 11.045], [7.711, 1.541, 10.828], [7.038, 2.917, 5.972], [7.64, 9.638, 9.895], [1.665, 5.462, 7.076], [6.685, 1.966, 13.735], [0.759, 5.947, 23.649], [7.275, 9.21, 19.117], [8.406, 4.42, 19.581], [8.4, 7.688, 21.64], [5.679, 0.693, 21.836], [10.699, 4.774, 15.637], [8.444, 2.436, 23.595], [4.269, 9.494, 20.015], [0.754, 2.447, 23.654], [5.245, 2.498, 18.172], [8.362, 7.509, 19.416], [3.175, 7.708, 19.428], [5.714, 5.709, 18.576], [0.752, 9.45, 23.656], [7.152, 4.188, 23.222], [0.501, 9.519, 18.353], [9.633, 9.352, 19.932], [4.314, 2.364, 19.989], [9.329, 2.439, 19.955], [7.752, 6.166, 17.776], [8.4, 4.185, 21.637], [8.444, 9.433, 23.601], [5.679, 4.193, 21.832], [1.902, 7.698, 23.226], [0.429, 0.695, 21.838], [8.222, 0.425, 19.447], [3.149, 7.704, 21.64], [7.0, 1.295, 17.974], [4.125, 0.82, 17.912], [8.399, 0.684, 21.642], [5.679, 7.696, 21.834], [1.802, 9.392, 19.806], [7.146, 1.67, 15.888], [0.427, 7.697, 21.84], [4.564, 2.443, 22.121], [7.15, 7.688, 23.225], [6.784, 5.186, 15.324], [4.751, 7.337, 17.945], [1.9, 0.698, 23.23], [8.449, 5.932, 23.595], [9.815, 2.442, 22.124], [8.925, 6.795, 15.305], [6.003, 2.441, 23.649], [3.195, 9.449, 23.6], [9.473, 3.98, 17.937], [4.336, 5.906, 20.053], [8.672, 4.959, 16.247], [2.967, 0.654, 19.564], [2.768, 4.364, 19.5], [1.547, 0.726, 17.893], [8.539, 2.974, 15.66], [10.767, 2.402, 18.408], [3.15, 4.196, 21.636], [3.2, 5.948, 23.59], [3.197, 2.451, 23.598], [9.817, 5.942, 22.123], [1.666, 2.5, 19.814], [2.158, 8.271, 17.58], [6.699, 3.818, 18.74], [9.813, 9.444, 22.127], [7.148, 0.688, 23.227], [9.616, 0.626, 18.049], [6.006, 5.941, 23.646], [4.567, 5.944, 22.118], [9.625, 6.0, 19.992], [0.429, 4.192, 21.838], [1.938, 6.106, 19.412], [1.631, 3.842, 17.676], [1.904, 4.195, 23.224], [4.562, 9.445, 22.125], [6.002, 9.441, 23.653], [3.15, 0.702, 21.643], [0.289, 2.992, 13.554], [7.71, 4.887, 13.438], [9.544, 9.327, 15.097], [2.435, 3.414, 15.203], [5.418, 9.489, 17.897], [3.049, 0.512, 15.579], [5.385, 2.463, 16.116], [4.616, 3.944, 13.969], [0.073, 5.372, 10.52], [2.619, 5.892, 16.194], [7.59, 6.883, 11.37], [6.21, 7.708, 15.365], [4.248, 4.287, 18.059], [7.008, 6.113, 20.072]]}, "run_times": ["melt and quench of 2 cells with the learned potential PET-MAD, 64 runs (158 atoms): 1,926 to 5,491 s each on 4 vCPUs (AMD EPYC, Intel Xeon).", "r²SCAN relaxation, 122 runs (158 atoms): 113 to 1,238 s each on 16 vCPUs (AMD EPYC, Intel Xeon).", "HSE06 single point, 3 runs (158 atoms): 436 to 869 s each on 16 vCPUs (AMD EPYC, Intel Xeon)."]}